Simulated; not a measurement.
{"formula": "Zr4NiRu3", "space_group": "Pmmm", "property": "Bader charges", "method": {"name": "r²SCAN, with Bader's analysis of the density", "program": "our DFT code", "known_error": "In our tests on over 100 crystals, our DFT code's and VASP's mean charges of an element differed by 0.01 e in the median, and by about 0.3 e at most, in perchlorates, where our DFT code's match a calculation with all the electrons."}, "notes": ["Sites are numbered by element in the order of the structure's list, and are given only where an element's atoms differ by 0.05 e or more.", "A Bader charge is not an oxidation state: in a salt it's usually smaller, and in an alloy it also counts how the atoms share the space.", "Our own script averages the atoms' charges, and gives any maximum of the density on a bond between two like atoms of a non-metal or metalloid to those atoms.", "Electrons between the atoms, as in an electride, count as an atom's unless the density has a maximum there.", "The remaining notes are on the crystal's structure and ground state.", "r²SCAN can give a metal moments that are too large, or that the real one lacks, and can choose the wrong order."], "values": {"mean_charges_e": {"Zr": 1.5, "Ni": -1.15, "Ru": -1.62}, "charges_of_unlike_sites_e": {"Zr1": 1.46, "Zr2": 1.54, "Zr3": 1.5, "Ru1": -1.55, "Ru2": -1.66}, "mean_basin_volumes_Å3": {"Zr": 13.4, "Ni": 17.7, "Ru": 21.9}}, "structure": {"cell": {"a": 3.251, "b": 4.592, "c": 9.183}, "sites": [["Zr", "1a", 0, 0, 0], ["Zr", "1c", 0, 0, 0.5], ["Zr", "2r", 0, 0.5, 0.2474], ["Ni", "1f", 0.5, 0.5, 0], ["Ru", "1h", 0.5, 0.5, 0.5], ["Ru", "2s", 0.5, 0, 0.2491]], "relaxed_in": "r²SCAN", "starting_structure": "a calculated one from the Alexandria database"}, "ground_state": {"method": "r²SCAN", "program": "our DFT code", "energy_above_hull_meV_per_atom": 50, "magnetic_order": "antiferromagnetic"}, "run_times": {"this_property": ["Our DFT code, r²SCAN single point with Bader charges (16 atoms, 320 k-points, spin-polarised): 89 s on 16 vCPUs (AMD EPYC)."]}}